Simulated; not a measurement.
{"material": "amorphous Ta₆₃La₃₇ oxide", "family": "amorphous high-κ oxides", "design": {"base": "Ta", "second": "La", "second_percent": 37, "third": null, "third_percent": 0, "fourth": null, "fourth_percent": 0, "nitrogen": 0}, "nominal_atomic_percent": {"La": 11.82, "O": 68.05, "Ta": 20.13}, "method": "One cell of this glass, which learned potentials quenched from the melt and DFT then relaxed. One cell's values scatter about the glass's. Springs kept the hot anions from pairing. So fast a quench leaves more disorder than a real glass has, and the composition may really crystallise or unmix. VASP then calculated the cells in r²SCAN+rVV10 at one k-point, without spin. A cell counts as relaxed if no force is over 0.15 eV/Å. A learned potential proposes how the ions follow a strain or a field, and directions in which it slides are pinned. That can leave one cell's modulus a fifth too high. The moduli are Voigt's averages, an upper bound. Neighbours are counted within 1.32 times the cation's usual distance to its three nearest anions, and their means are over the cations. The mean bond length averages each kind of bond's median. The formation energy is from the elements' crystals and molecules, whose runs had their own cutoff and k-meshes, with no correction. The electrons' responses are plain r²SCAN's. The spectrum is of independent electrons on a finer mesh, with the empty bands raised by HSE06's shift. Tauc's line is fitted where α is 30,000 to 200,000 per cm, and no gap is given where it ends well below the cells' lowest transitions. The index is at 633 nm, from ε∞ in a finite field, with that spectrum's dispersion.", "check_against_measurements": {"summary": "Against measurements on dense films and bulk glasses of oxides and oxynitrides, this method's mean error, and its root-mean-square error in a change, were: density 1% low and 5% (45 cases); Young's modulus 18% low and 21% (29 cases); index 1% high and 3% (34 cases); dielectric constant κ 3% low and 37% (76 cases); Tauc gap 13% low and 23% (31 cases, and 1 with no value). Over amorphous materials of all sorts, they were 1% high and 2% for 50 bond lengths, and 1% high and 13% for 53 coordination numbers. No formation energy or thermal conductivity was compared.", "properties": {"density": {"bar": "met", "least_change_taken_as_resolved": "12%"}, "Young's modulus": {"bar": "missed, with an error in a change of 21% (23% among films), against a bar of 11% and 64% for predicting no change", "least_change_taken_as_resolved": "26%"}, "refractive index": {"bar": "missed, with an error in a change of 4.1% among films, against a bar of 3.5% and 19% for predicting no change", "least_change_taken_as_resolved": "7%"}, "dielectric constant κ": {"bar": "missed, with an error in a change of 37% (45% among films), against a bar of 15% and 90% for predicting no change", "least_change_taken_as_resolved": "57%"}, "Tauc gap": {"bar": "missed, with an error in a change of 23%, against a bar of 9% and 39% for predicting no change", "least_change_taken_as_resolved": "26%"}, "mean bond length": {"bar": "missed, with an error in a change of 2.7% among films, against a bar of 2% and 22% for predicting no change", "least_change_taken_as_resolved": "4%"}, "mean coordination number": {"bar": "missed, with an error in a change of 13% (15% among films), against a bar of 10% and 69% for predicting no change", "least_change_taken_as_resolved": "17%"}}}, "known_limit": "In the comparison with measurements, five of nine films with much La or Zr had a calculated κ of 1.6 to 1.8 times the measured one, though two of LaLuO₃ had a third too little. So a rise in κ that comes from adding either may not be real.", "atoms_in_the_cell": {"La": 12, "O": 68, "Ta": 20}, "density_g_per_cm3": 7.241, "youngs_modulus_gpa": 83.235, "mean_coordination": 6.406, "mean_bond_length_angstrom": 2.229, "formation_energy_ev_per_atom": -3.331, "static_dielectric_constant": 20.021, "refractive_index": 2.048, "tauc_gap_ev": 5.046, "bulk_modulus_gpa": 73.62, "shear_modulus_gpa": 31.731, "electronic_dielectric_constant": 4.052, "hse06_gap_between_levels_at_gamma_ev": 4.99, "failures": [], "structure_from_the_learned_potential": {"cubic_cell_side_angstrom": 11.436, "positions_angstrom": {"La": [[0.884, 8.983, 7.915], [0.749, 3.933, 10.69], [4.355, 9.698, 10.079], [10.269, 0.043, 5.786], [5.585, 9.432, 2.563], [6.711, 1.67, 5.927], [5.971, 5.224, 7.829], [2.979, 11.166, 5.434], [10.158, 0.413, 10.765], [8.647, 8.082, 5.012], [6.438, 4.546, 3.286], [1.407, 4.453, 3.286]], "O": [[4.321, 1.802, 1.156], [4.029, 3.8, 2.799], [9.296, 7.617, 1.748], [1.603, 3.817, 5.809], [11.123, 5.072, 1.355], [10.694, 8.696, 10.887], [2.065, 1.604, 3.127], [5.27, 11.145, 6.361], [4.466, 0.473, 9.865], [8.018, 3.415, 4.767], [1.392, 3.315, 8.471], [4.204, 11.304, 3.35], [11.053, 1.926, 7.012], [10.611, 0.252, 3.344], [4.806, 7.219, 6.616], [8.274, 0.446, 4.57], [8.173, 3.746, 7.46], [5.93, 4.326, 0.862], [7.886, 6.972, 11.138], [3.951, 5.556, 0.022], [10.463, 4.391, 8.752], [3.616, 8.962, 0.829], [7.728, 6.182, 6.45], [2.139, 8.089, 5.174], [2.96, 6.962, 2.859], [8.692, 1.783, 9.443], [7.265, 4.592, 9.92], [3.243, 5.429, 4.952], [6.779, 9.297, 0.393], [3.801, 3.977, 7.697], [11.41, 6.595, 3.64], [6.637, 11.433, 2.124], [5.485, 4.181, 5.645], [11.381, 1.88, 1.266], [1.485, 10.345, 3.567], [0.655, 8.488, 1.972], [6.153, 9.488, 8.574], [1.075, 6.188, 7.755], [8.596, 4.643, 1.902], [2.779, 1.205, 7.754], [8.591, 9.777, 9.877], [3.513, 9.47, 7.673], [7.146, 9.023, 6.416], [5.483, 7.099, 1.174], [0.543, 1.666, 10.04], [1.028, 10.996, 6.662], [5.979, 2.173, 3.629], [4.519, 9.124, 4.901], [5.496, 6.667, 9.662], [9.81, 3.423, 11.147], [3.797, 2.033, 5.129], [8.263, 0.057, 7.335], [1.92, 9.363, 9.959], [9.198, 10.391, 1.133], [10.564, 4.916, 6.003], [7.842, 9.487, 3.356], [8.784, 5.905, 4.102], [8.718, 1.676, 1.858], [9.648, 9.061, 7.254], [1.788, 7.119, 0.076], [0.876, 10.815, 0.778], [11.226, 11.082, 8.786], [2.166, 3.93, 1.086], [5.739, 2.313, 8.072], [10.818, 9.106, 4.799], [3.712, 3.14, 10.338], [10.675, 3.535, 3.36], [5.58, 6.857, 3.907]], "Ta": [[0.763, 0.428, 2.399], [6.265, 6.003, 11.188], [3.615, 3.773, 5.89], [4.044, 7.174, 4.877], [8.319, 11.305, 2.748], [0.83, 1.196, 8.197], [0.929, 8.91, 0.125], [9.854, 3.123, 1.735], [5.209, 9.325, 6.818], [8.1, 9.821, 8.004], [4.135, 1.987, 8.891], [8.832, 3.58, 9.419], [4.294, 1.692, 3.048], [0.834, 8.47, 3.852], [9.913, 6.047, 2.464], [4.027, 3.684, 0.754], [3.43, 7.098, 1.067], [8.735, 4.71, 5.862], [8.508, 8.807, 0.17], [0.522, 4.533, 7.308]]}}, "structure_relaxed_by_dft": {"cubic_cell_side_angstrom": 11.349, "positions_angstrom": {"La": [[0.876, 8.844, 7.814], [0.786, 3.88, 10.638], [4.351, 9.611, 10.012], [10.173, 0.05, 5.75], [5.535, 9.304, 2.52], [6.642, 1.676, 5.92], [5.934, 5.203, 7.761], [2.98, 11.039, 5.415], [10.048, 0.424, 10.689], [8.635, 7.993, 4.962], [6.403, 4.508, 3.262], [1.394, 4.455, 3.32]], "O": [[4.227, 1.788, 1.134], [4.002, 3.759, 2.812], [9.203, 7.586, 1.781], [1.585, 3.708, 5.769], [11.015, 5.073, 1.265], [10.594, 8.567, 10.798], [2.068, 1.622, 3.148], [5.269, 11.042, 6.296], [4.415, 0.483, 9.827], [7.97, 3.345, 4.716], [1.402, 3.254, 8.414], [4.144, 11.164, 3.288], [10.944, 1.952, 6.977], [10.53, 0.289, 3.305], [4.775, 7.146, 6.574], [8.187, 0.468, 4.54], [8.111, 3.692, 7.39], [5.876, 4.264, 0.856], [7.865, 6.906, 11.063], [4.017, 5.532, 11.247], [10.4, 4.367, 8.692], [3.525, 8.834, 0.808], [7.706, 6.133, 6.422], [2.11, 8.062, 5.214], [2.907, 6.924, 2.883], [8.582, 1.74, 9.359], [7.19, 4.553, 9.858], [3.184, 5.367, 4.954], [6.708, 9.222, 0.356], [3.749, 3.991, 7.673], [11.29, 6.568, 3.669], [6.548, 11.341, 2.077], [5.451, 4.14, 5.605], [0.015, 1.974, 1.298], [1.484, 10.268, 3.513], [0.684, 8.372, 1.943], [6.143, 9.416, 8.514], [1.091, 6.168, 7.705], [8.479, 4.639, 1.812], [2.778, 1.191, 7.672], [8.556, 9.721, 9.814], [3.499, 9.398, 7.604], [7.137, 8.923, 6.362], [5.424, 7.038, 1.194], [0.589, 1.597, 9.995], [1.011, 10.945, 6.618], [5.966, 2.138, 3.572], [4.498, 9.039, 4.849], [5.522, 6.709, 9.55], [9.73, 3.366, 11.041], [3.845, 1.961, 5.117], [8.221, 0.06, 7.268], [1.902, 9.27, 9.846], [9.138, 10.309, 1.144], [10.525, 4.908, 5.949], [7.766, 9.411, 3.352], [8.668, 5.823, 4.06], [8.661, 1.645, 1.792], [9.637, 8.968, 7.185], [1.756, 7.008, 0.01], [0.835, 10.731, 0.764], [11.073, 10.992, 8.696], [2.198, 4.231, 1.122], [5.679, 2.361, 8.088], [10.739, 9.086, 4.736], [3.505, 3.113, 10.317], [10.509, 3.713, 3.32], [5.543, 6.78, 3.872]], "Ta": [[0.78, 0.439, 2.383], [6.218, 5.963, 11.084], [3.583, 3.706, 5.873], [3.996, 7.106, 4.827], [8.226, 11.223, 2.725], [0.819, 1.162, 8.128], [0.925, 8.826, 0.104], [9.76, 3.123, 1.682], [5.204, 9.22, 6.768], [8.081, 9.733, 7.945], [4.058, 2.002, 8.867], [8.742, 3.535, 9.312], [4.267, 1.648, 3.034], [0.844, 8.397, 3.826], [9.834, 5.982, 2.43], [4.006, 3.676, 0.778], [3.363, 6.967, 1.04], [8.697, 4.665, 5.781], [8.46, 8.728, 0.174], [0.525, 4.498, 7.277]]}}, "run_times": ["melt and quench on the learned potential PET-MAD-S 1.6 (with VASP's single points, to correct its pressure), 6 runs (100 to 101 atoms): 6,439 to 9,355 s each on 4 vCPUs (AMD EPYC).", "r²SCAN+rVV10 relaxation in VASP, 6 runs (100 to 101 atoms): 760 to 5,413 s each on 16 vCPUs (AMD EPYC, Intel Xeon).", "r²SCAN response to a field in VASP, 4 runs (100 atoms): 2,301 to 4,001 s each on 16 vCPUs (AMD EPYC).", "r²SCAN+rVV10 force constants in VASP, 4 runs (100 atoms): 1,024 to 2,137 s each on 16 vCPUs (AMD EPYC).", "r²SCAN+rVV10 elastic constants in VASP, 6 runs (100 to 101 atoms): 1,182 to 2,863 s each on 16 vCPUs (AMD EPYC, Intel Xeon).", "HSE06 levels in VASP, 4 runs (100 atoms): 343 to 599 s each on 16 vCPUs (AMD EPYC, Intel Xeon).", "r²SCAN optical spectrum in VASP, 4 runs (100 atoms): 836 to 1,903 s each on 16 vCPUs (AMD EPYC, Intel Xeon)."]}